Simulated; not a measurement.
{"formula": "Fe5Ir", "space_group": "P4/mmm", "property": "orbital make-up of the electronic states", "method": {"name": "r²SCAN, with Löwdin's projections of the states", "program": "our DFT code", "known_error": "In our tests on 61 crystals, our DFT code and VASP agreed within 0.05 eV on a centre and 1 point on a share nine times in ten, but another choice of orbitals often changes a share by 10 to 60% of itself, and typically moves a centre by 0.1 eV, or by 0.3 for an early metal's d and 0.7 for a metal's p."}, "notes": ["Our DFT code projects the states on free atoms' orbitals, made orthogonal by Löwdin's method, and our own script averages over energy, so counts and shares are approximate.", "A shell's centre is the mean energy of the middle 80% of its filled states, over all its element's atoms, and its marks are the means around their 10% and 90% points. Its count includes its share of the bonds, so a formally empty shell has one too.", "Energies are from the Fermi level, and states are counted down to −12 eV. A shell may have gaps between its marks, so its centre is a mean and needn't be a level. Weight in a distant band can pull a mark far out, and the centre too.", "Densities of states are of both spins, and are converged to about 5%, except beside narrow peaks and in dips. Those at the Fermi level are averaged over about 0.1 eV, so beside a steep edge they take in its tail.", "The rest of the states lies in shells that aren't named, such as most elements' outer s, or in no orbital, as between the atoms. Most metals' empty p shells aren't projected on, so their neighbours' counts and shares take in part of that weight.", "These states are calculated without spin–orbit coupling, which would split Ir 5d.", "The remaining notes are on the crystal's structure and ground state.", "r²SCAN puts the magnetic metals Cr, Fe and Co too low in energy beside many of their compounds, so one that has been made can seem unstable, most of all where that element is among its competing phases.", "The magnetic orders were compared without spin–orbit coupling, which is strong on Ir, and can change which is lowest.", "r²SCAN can give a metal moments that are too large, or that the real one lacks, and can choose the wrong order."], "caution": "The crystal's structure or ground state is in some doubt; see the notes after the results.", "structure": {"cell": {"a": 2.912, "c": 8.742}, "sites": [["Fe", "1a", 0, 0, 0], ["Fe", "2g", 0, 0, 0.3225], ["Fe", "2h", 0.5, 0.5, 0.1606], ["Ir", "1d", 0.5, 0.5, 0.5]], "relaxed_in": "r²SCAN", "starting_structure": "a calculated one from the Alexandria database"}, "values": {"filled_shells": {"Fe 3d": {"electrons_per_atom": 6.7, "centre_eV": -2.6, "lower_mark_eV": -4.8, "upper_mark_eV": -0.8}, "Ir 5d": {"electrons_per_atom": 8.1, "centre_eV": -3.26, "lower_mark_eV": -5.7, "upper_mark_eV": -0.8}}, "states_at_the_fermi_level_per_eV_per_atom": 0.46, "mean_states_per_eV_per_atom_in_ranges_from_the_fermi_level": {"−1.5 to 0 eV": 1.23, "−0.3 to 0 eV": 0.64, "0 to 0.3 eV": 0.38, "0 to 1.5 eV": 0.55}, "shares_at_the_fermi_level_percent": {"Fe 3d": 76, "Ir 5d": 11, "the rest": 13}, "states_at_the_fermi_level_per_eV_per_atom_of_its_element": {"Fe 3d": 0.42, "Ir 5d": 0.3}}, "ground_state": {"method": "r²SCAN", "program": "our DFT code", "energy_above_hull_meV_per_atom": 22, "magnetic_order": "ferromagnetic"}, "notes_on_the_results": {"notes": ["Within 1.5 eV of the Fermi level the density of states, per eV and atom and averaged over about 0.1 eV, is highest (1.65) at −1.30 eV. It stays above half of that from −2.98 to −0.28 eV, which reaches beyond those 1.5 eV. Within 1.5 eV of the Fermi level it is lowest (0.36) at +0.25 eV.", "The remaining notes are on the crystal's structure and ground state.", "Another structure of this formula, one from Alexandria in space group Cmmm, lies 20 meV per atom below the crystal."]}, "run_times": {"this_property": ["Our DFT code, r²SCAN single point with density of states (6 atoms, 576 k-points, 3,872-point k-mesh for the density of states, spin-polarised): 26 s on 16 vCPUs (AMD EPYC)."]}}